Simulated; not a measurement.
{"formula": "PuSe2Br2", "space_group": "P-1", "property": "Bader charges", "method": {"name": "r²SCAN+rVV10, with Bader's analysis of the density", "program": "our DFT code", "known_error": "In our tests on over 100 crystals, our DFT code's and VASP's mean charges of an element differed by 0.01 e in the median, and by about 0.3 e at most, in perchlorates, where our DFT code's match a calculation with all the electrons."}, "notes": ["A Bader charge is not an oxidation state: in a salt it's usually smaller, and in an alloy it also counts how the atoms share the space.", "Our own script averages the atoms' charges, and gives any maximum of the density on a bond between two like atoms of a non-metal or metalloid to those atoms.", "The values leave out spin–orbit coupling.", "The remaining notes are on the crystal's structure and ground state.", "A partly filled 5f shell has several states in r²SCAN, and a calculation can end in one that is up to 0.1 eV per atom above the lowest, with another gap and another ranking of the magnetic orders.", "r²SCAN puts the filled 5f levels of plutonium too high and the empty ones too low, so the real gap may be much wider than r²SCAN's, as it was by 1.5 to 2 eV in our tests of three dioxides.", "r²SCAN+rVV10 can choose the wrong magnetic order, or give one to a crystal that really has none."], "caution": "The crystal's structure or ground state is in some doubt; see the notes after the results.", "values": {"mean_charges_e": {"Pu": 1.89, "Se": -0.34, "Br": -0.6}, "mean_basin_volumes_Å3": {"Pu": 19.2, "Se": 31.2, "Br": 35.8}}, "structure": {"cell": {"a": 7.183, "b": 7.445, "c": 7.377, "alpha": 65.9, "beta": 68.05, "gamma": 61.13}, "sites": [["Pu", "2i", 0.1469, 0.201, 0.0018], ["Se", "2i", 0.0769, 0.595, 0.6701], ["Se", "2i", 0.2405, 0.4575, 0.1424], ["Br", "2i", 0.187, 0.969, 0.7506], ["Br", "2i", 0.4209, 0.824, 0.2502]], "relaxed_in": "r²SCAN+rVV10", "starting_structure": "a calculated one from the Open Quantum Materials Database"}, "ground_state": {"method": "r²SCAN+rVV10", "program": "our DFT code", "energy_above_hull_meV_per_atom": 44, "magnetic_order": "antiferromagnetic"}, "notes_on_the_results": {"notes": ["The remaining notes are on the crystal's structure and ground state.", "The ground state's moments on plutonium are the spins alone, without the orbital moments that spin–orbit coupling brings. The real moments on plutonium, and their order, may be quite different, or they may vanish."]}, "run_times": {"this_property": ["Our DFT code, r²SCAN+rVV10 single point with Bader charges (20 atoms, 72 k-points, spin-polarised): 4.4 min on 16 vCPUs (Intel Xeon)."]}}